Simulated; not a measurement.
{"formula": "Ba8Sb3AsBr4", "space_group": "R-3m", "property": "Mössbauer parameters", "of": {"nucleus": "121Sb"}, "method": {"name": "r²SCAN+rVV10", "program": "dft", "known_error": "In our tests its isomer shifts missed 16 measured ones by 0.5 mm/s on average, and its quadrupole couplings missed 83 measured ones of various elements, three of them Sb's, by 10% in the median."}, "notes": ["The parameters are for atoms at rest. Velocities are for the γ ray of 37.13 keV. The coupling is eQVzz, for the ground level's tabulated quadrupole moment Q of −543 mb (Stone, IAEA, INDC(NDS)-0833, 2021).", "The isomer shift is against InSb, from the density at the nucleus by a straight line that is fitted to the measured shifts of 16 sites. In our tests that line put InSb itself at +0.47 mm/s, and not at zero. How well it ranks similar crystals hasn't been tested.", "Spin–orbit coupling is left out, which can move the gradients at and beside Sb. In our tests it moved some heavy elements' by next to nothing, and Bi's in Bi₂Se₃ by over half.", "The remaining notes are on the crystal's structure and ground state.", "Without spin–orbit coupling, a narrow gap in r²SCAN+rVV10 of a compound of Sb, Te, Hg or Tl can be too wide as well as too narrow.", "With spin–orbit coupling a gap in r²SCAN+rVV10 is usually too narrow, so it needn't be nearer the real one than the gap without."], "structure": {"cell": {"a": 9.883, "c": 23.121}, "sites": [["Ba", "6c", 0, 0, 0.2451], ["Ba", "18h", 0.1621, 0.8379, 0.5767], ["Sb", "9d", 0.5, 0, 0.5], ["As", "3b", 0, 0, 0.5], ["Br", "3a", 0, 0, 0], ["Br", "9e", 0.5, 0, 0]], "relaxed_in": "r²SCAN+rVV10", "starting_structure": "a calculated one from the Alexandria database"}, "values": {"sites": {"Sb": {"isomer_shift_mm_per_s": 1.17, "quadrupole_coupling_mm_per_s": -2.34, "Vzz_1e21_V_per_m2": 5.34, "asymmetry": 0.24, "Vzz_axis": "along c"}}}, "ground_state": {"method": "r²SCAN+rVV10", "program": "dft", "energy_above_hull_meV_per_atom": 28, "magnetic_order": "none"}, "notes_on_the_results": {"notes": ["By Löwdin's projections, Sb's valence shell holds 1.51 s and 4.04 p electrons, of which the p orbital along the axis of Vzz holds 1.36 electrons, and the two across it 1.34 each on average. These counts move charge from anions to cations, so they compare only between sites with like neighbours, and to about 0.03 electron. In our tests an imbalance of under 0.2 electron followed the gradient poorly. In a few test crystals an s electron was worth about −19 mm/s of shift, and a p electron +1."]}, "run_times": {"this_property": ["r²SCAN+rVV10 single point with electric field gradients (16 atoms, 4×4×4 k-mesh): 63 s on 4 vCPUs (Intel Xeon).", "r²SCAN+rVV10 single point (16 atoms, 4×4×4 k-mesh): 71 s on 4 vCPUs (Intel Xeon).", "Together these used 8.9 vCPU-minutes."]}}